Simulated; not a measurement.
{"formula": "Li2AgPb", "space_group": "F-43m", "property": "surface energy and work function", "of": {"face": "(1 1 0)", "termination": "Li2AgPb, with Li2AgPb at 2.37 Å beneath it as cut"}, "method": {"name": "r²SCAN on a slab", "program": "dft", "known_error": "In our r²SCAN tests, work functions were 0.2 eV too low on average and up to 0.7 (37 faces of 16 crystals), and five elements' mean surface energies within 21% of measurement; compounds' are untested."}, "notes": ["The surface stress is rough: in our test on one face of a metal, it went from 0.8 to 1.9 N/m with the mesh and the thickness.", "The cut breaks 19.0 Li–Ag (2.90 to 3.34 Å), 19.0 Li–Pb (2.90 to 3.34 Å), 6.3 Ag–Pb (2.90 Å) and 6.3 Li–Li (2.90 Å) bonds per nm², for the two new faces together.", "The slab is bare and stoichiometric. A learned potential (PET-OMat) chose its cut and starting positions, from which r²SCAN relaxed it. A reconstruction may have been missed, and no other thickness was tried.", "The values leave out spin–orbit coupling."], "caution": "The crystal's structure or ground state is in some doubt; see the notes after the results.", "structure": {"cell": {"a": 6.69}, "sites": [["Li", "4a", 0, 0, 0], ["Li", "4c", 0.25, 0.25, 0.25], ["Ag", "4b", 0.5, 0.5, 0.5], ["Pb", "4d", 0.75, 0.75, 0.75]], "relaxed_in": "r²SCAN", "starting_structure": "a measured one from the Crystallography Open Database", "slab": {"atoms": 28, "thickness_A": 16.6, "surface_cell": {"a": 4.73, "b": 6.69, "gamma": 90.0}}}, "values": {"surface_energy_J_per_m2": 0.65, "work_function_eV": 3.99, "tensile_surface_stress_averaged_over_directions_N_per_m": 0.3, "outer_atoms_move_out_from_slab_middle_A": {"Li": -0.1, "Ag": -0.33, "Pb": 0.29}}, "ground_state": {"method": "r²SCAN", "program": "dft", "energy_above_hull_meV_per_atom": 0, "magnetic_order": "none"}, "notes_on_the_results": {"notes": ["The remaining notes are on the crystal's structure and ground state.", "Learned potentials relaxed some other structures of this formula and put them higher, and DFT didn't calculate them, so one may still be lower."]}, "run_times": {"this_property": ["The learned potential PET-OMat, first guess at the structure, which DFT may not use (4 atoms): 6 s on 4 vCPUs (Intel Xeon).", "The learned potential PET-OMat, screening and relaxations of candidate slabs, 3 runs (at most 112 atoms): from 27 s (1 face) to 1.7 min (8 faces) on 16 vCPUs (AMD EPYC), summing to 2.8 min.", "r²SCAN relaxation in a fixed cell, 5 runs (cell with vacuum): from 12 s (16 atoms, 64 k-points, 4 steps) to 71 s (32 atoms, 40 k-points, 6 steps) on 16 vCPUs (AMD EPYC), summing to 3.2 min.", "r²SCAN single point, 6 runs: from 14 s (16 atoms, 144 k-points, cell with vacuum) to 56 s (32 atoms, 84 k-points, cell with vacuum) on 16 vCPUs (AMD EPYC), summing to 4.0 min.", "r²SCAN single point, 4 runs: from 38 s (4 atoms, 2,448 k-points) to 84 s (4 atoms, 3,024 k-points) on 4 vCPUs (AMD EPYC), summing to 4.2 min.", "Together these used 2.9 vCPU-hours.", "These runs were for 5 cuts of its faces together."]}}